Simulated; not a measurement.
{"fragment": "cyclo[CH2CH2CH2CH2CH2]", "formula": "C5H10", "face": "Pt(111)", "about": "Part of a network of reactions for the thermal atomic layer deposition of Pt on itself. The slab was cut from the crystal at rev-vdW-DF2's lattice (a = 3.954 Å), and is 6.8 Å thick, with its lowest 50% of atoms held. In rev-vdW-DF2's tests of this slab with Cl, CO and an adatom, a finer k-mesh than the energies' moved an energy of adsorption by up to 0.02 eV (1.5%), a wider cell (where the site was the same) by 0.03 eV (1.7%), and more held layers by 0.04 eV (2.7%), where the percentages are of those energies' mean size.", "method": "Plane-wave PAW DFT. rev-vdW-DF2 made the structures and vibrations, from starts that learned potentials proposed, and r²SCAN+rVV10, optB88-vdW and RPBE are single points on those structures. optB88-vdW is close kin to rev-vdW-DF2, so their agreement shows little, and RPBE has no dispersion, so it binds large fragments too weakly. A star marks what is adsorbed. Each fragment is alone in its cell on a clean face, where a film that grows is crowded and rough. Energies are electronic, with no zero-point energy unless they say so. The slab is Pt76, with its lowest 38 atoms held, in a cell of 1.29 nm² by 25 Å, with a dipole correction. Its k-mesh is 2×2 shifted for structures and 3×3 shifted for energies, which are extrapolated from a Gaussian smearing of 0.2 eV. Each energy had a search for lower electronic states. rev-vdW-DF2's also tested for a magnet, and the other methods have spin only where it found one. Free molecules and solids were relaxed in rev-vdW-DF2 too, in cells and meshes of their own, and each method has one cutoff for them and the slab. Atoms count as bonded within 1.22 times the sum of their covalent radii plus 0.1 Å, and hollows of different stacking aren't told apart. Wavenumbers are with the slab held still, so by the reduced mass the stretch of a bond to one of its atoms is too low, by up to about half where that atom is much the lighter.", "search": "The learned potential PET-MAD relaxed 112 starts, which were made by docking it at random sites. It then tried 96 changes to the lowest. Another learned potential relaxed 144 more starts. DFT relaxed 4 of the proposed structures.", "known_errors": ["Against 9 binding energies of H, O and small molecules on Ru, Rh and Ir, derived from measurements, the mean absolute error was 0.33 eV (29% of the mean size) in rev-vdW-DF2, 0.49 (43%) in r²SCAN+rVV10, 0.33 (29%) in optB88-vdW and 0.29 (25%) in RPBE. In rev-vdW-DF2, all of them were too strong. RPBE's error is mostly that of NH₃ and two alkanes, which it binds too weakly or not at all. In rev-vdW-DF2, 7 differences between them of over 0.2 eV (0.61 on average) were 25% off, and 100% had the right sign. So rev-vdW-DF2 missed our pass mark (0.2 eV and 25%, with differences under 50% off and 85% right in sign). Trends between faces are barely tested. No measured case had a halogen, a precursor or a large ligand, or was on Mo or a compound.", "A random 75 early fragments were searched again, about three times as hard and from another seed. In rev-vdW-DF2 that found a state over 0.1 eV lower (3% of a mean formation energy) in 6 of them, by at most 0.8 eV. The larger ones among them had had about 50 to 65 starts on PET-MAD, where later ones have 112."], "adsorption_energy_eV": {"reaction": "cyclo[CH2CH2CH2CH2CH2](g) → cyclo[CH2CH2CH2CH2CH2]*", "rev-vdW-DF2": -0.64, "r²SCAN+rVV10": -0.8, "optB88-vdW": -0.73, "RPBE": 0.32, "range": "1.12 eV, 180% of their mean size (0.16 eV without RPBE)", "signs": "differ, but only by RPBE's"}, "formation_energy_eV": {"reaction": "5 CH4(g) → cyclo[CH2CH2CH2CH2CH2]* + 5 H2(g)", "rev-vdW-DF2": 2.82, "r²SCAN+rVV10": 3.12, "optB88-vdW": 2.75, "RPBE": 4.43, "range": "1.68 eV, 51% of their mean size (0.37 eV without RPBE)", "signs": "agree"}, "desorption": {"about": "Whole, by detailed balance with an ideal gas, assuming that every collision sticks with no barrier, on 15 sites a nm². It may react sooner. The adsorbate's atoms vibrate harmonically on a rigid slab, with imaginary modes and those under 50 cm⁻¹ raised to that, which understates the entropy of what is loosely bound.", "°C": [200, 300, 400], "rev-vdW-DF2_zero_point_change_on_adsorbing_eV": -0.07, "free_energy_of_adsorption_at_10_Pa_eV": {"rev-vdW-DF2": [0.5, 0.74, 0.98], "r²SCAN+rVV10": [0.34, 0.58, 0.82], "optB88-vdW": [0.41, 0.66, 0.89]}, "log10_rate_constant_per_s": {"rev-vdW-DF2": [9.3, 10.5, 11.2], "r²SCAN+rVV10": [7.6, 9.0, 10.0], "optB88-vdW": [8.4, 9.7, 10.6], "range": [1.7, 1.5, 1.2]}, "unbound_at_this_structure_or_too_weakly_bound_for_a_rate_in": ["RPBE"]}, "in_rev-vdW-DF2": {"bonded": "no bond to the slab", "bonds_to_the_slab_Å": "none, and the nearest contact is 2.14 Å", "own_bonds_Å": {"C1–C4": 1.54, "C4–C7": 1.55, "C7–C10": 1.54, "C1–C13": 1.53, "C10–C13": 1.53}, "bader_charge_e": 0.09, "bader_charges_e": {"C1": 0.04, "C4": 0.02, "C7": 0.02, "C10": 0.04, "C13": 0.02}, "work_function_eV": {"clean": 5.95, "with_it": 5.38}, "largest_move_of_a_slab_atom_Å": 0.02, "wavenumbers_cm-1": "38 48 66 93 97 107 147 287 532 602 713 790 834 874 882 895 919 950 1014 1027 1126 1140 1161 1178 1186 1231 1237 1261 1288 1295 1358 1378 1391 1419 1434 2524 2625 2642 2925 2928 2968 2971 2983 2991 2998", "structure_Å": "C1 0.00 0.00 3.66; H2 0.18 0.03 4.75; H3 0.93 0.31 3.16; C4 -1.20 0.89 3.29; H5 -1.04 1.31 2.26; H6 -1.31 1.77 3.95; C7 -2.44 -0.03 3.28; H8 -2.88 -0.06 2.25; H9 -3.25 0.32 3.94; C10 -1.93 -1.44 3.65; H11 -2.02 -1.61 4.73; H12 -2.49 -2.24 3.14; C13 -0.45 -1.41 3.26; H14 0.15 -2.22 3.68; H15 -0.37 -1.51 2.14"}, "run_times": ["a search for a fragment's poses with the learned potential PET-MAD (91 atoms): 778 s on 16 vCPUs (AMD EPYC).", "relaxations with a learned potential, and not DFT (91 atoms): 25 s on one shared H100.", "rev-vdW-DF2 relaxation of a slab, 5 runs (76 to 91 atoms): 85 to 594 s each on 16 vCPUs (AMD EPYC, Intel Xeon).", "rev-vdW-DF2 single point on a slab, with a search for lower electronic states, 3 runs (76 to 91 atoms): 26 to 569 s each on 16 vCPUs (AMD EPYC).", "r²SCAN+rVV10 single point on a slab, with a search for lower electronic states, 2 runs (76 to 91 atoms): 201 to 465 s each on 16 vCPUs (AMD EPYC, Intel Xeon).", "optB88-vdW single point on a slab, with a search for lower electronic states, 2 runs (76 to 91 atoms): 80 to 106 s each on 16 vCPUs (AMD EPYC).", "RPBE single point on a slab, with a search for lower electronic states, 2 runs (76 to 91 atoms): 69 to 88 s each on 16 vCPUs (AMD EPYC, Intel Xeon).", "rev-vdW-DF2 force constants of an adsorbate by finite differences in the DFT code, 3 runs (91 atoms): 689 to 1,173 s each on 16 vCPUs (AMD EPYC, Intel Xeon)."]}